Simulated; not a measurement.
{"film": "amorphous Ga–Zn oxide (Ga:Zn = 1:1)", "defect": "an oxygen vacancy", "method": "Plane-wave PAW DFT in VASP 6.6.1, with the potentials In_d, Ga_d_GW, Zn, O and H, at 450 eV, in a periodic amorphous cell of about 72 metal atoms, made self-consistent at the one k-point (¼, ¼, ¼). Each run begins with a rough one in PBEsol, which in a charged cell gives a BRMIX warning, as it starts from neutral atoms. Every run is a single point at a structure that r²SCAN relaxed in our DFT code, in a cell that a learned potential had quenched. A defect's structure is a minimum from a search about one site. It needn't be the lowest there, nor its charge the stable one. The cell has one defect for about 100 O, and a uniform background cancels any charge. Its O are matched to the perfect film's by the least movement, which also names any vacant site, and a distance from the defect is from the nearest of that site and its H. r²SCAN and LAK are meta-GGAs, and HSE06 is a screened hybrid. A quadrupole coupling, as NMR sees it, is C_Q = eQV_zz/h, where V_zz is the largest principal value in size of the electric field gradient at the nucleus, with the atoms at rest and no spin. η is that tensor's asymmetry, from 0 to 1, and near 1 the sign of C_Q means little. Q is 2.85783 for ²H, −25.58 for ¹⁷O, 772 for ¹¹⁵In, 107 for ⁷¹Ga and 122 for ⁶⁷Zn, in mb (Pyykkö, Mol. Phys. 116, 1328, 2018), the last good to 8%. The cores are frozen, so their polarisation is left out. The atoms described are any H, any hydroxyl's O, the nearest metal to any H on metal and, where electrons are trapped, the nearby metal or pair of metals whose spheres gain most s electrons in r²SCAN. Beside an H, those must also match the metals that hold the electrons in our DFT code. If that leaves no O or no metal, the most changed one is added, which is that within 4 Å whose 1s level the defect moves most, up or down. In, Ga and Zn count as bonded to O within 2.65, 2.35 and 2.5 Å, and to H within 2.45, 2.2 and 2.25, and H to O within 1.3.", "film's_making": "The film is modelled by 8 cubic, periodic and stoichiometric cells of 162 atoms, with no surface and no hydrogen of their own. A learned potential cooled each from a melt, at 10 K/ps from 1,900 to 700 K, at no pressure. r²SCAN relaxed the cells to zero pressure, though a cube keeps a shear stress of about 1 GPa, and aged them: it put a vacancy (neutral, and +2) or a proton at each O, or a hydride beside each metal atom, relaxed, undid that and relaxed again, and kept any form that was over 0.04 eV lower with no O–O or metal–metal bond. A wider search can still find lower ones. A sputtered or ALD film isn't made so, and its structure may differ.", "known_errors": "Against PySCF's r²SCAN with all electrons in 11 small molecules, the gradients at In, Ga and Zn were on average 10 to 12% too small with the usual potentials, and 2 to 4% with semicore ones, which free the next s and p shells. With either they were about 4% too small at O, and 3% too large at H. In four cells of amorphous InGaZnO₄, semicore potentials raised In's by 10%, Ga's by 9% and Zn's by 4%. No value here is corrected for that. In five defects' cells with the usual potentials, a cutoff of 600 eV or four k-points moved an element's in r²SCAN by under 1% on average. No larger cell was tried, and no second code has repeated a film.", "lab_check": "Against seven measured couplings of Zn, Ga and O in crystalline oxides and hydroxides, r²SCAN's median miss was 20%, which misses our bar of 15%, LAK's 20% and HSE06's 18%. r²SCAN's were 20 to 26% too small at three Ga, 43% at the one Zn, and up to 17% too large at three O. With semicore potentials, which we tried afterwards, its median miss was 18%. We found none at In or H, or in a film.", "series": "Quadrupole couplings: oxygen vacancies in amorphous Ga–Zn oxide (Ga:Zn = 1:1)", "cell": {"name": "cell 7, site 82", "atoms_with_no_defect": "Ga36 Zn36 O90", "side_Å": 12.69, "film's_density_g/cm³": 5.17}, "charge": "0", "metals_about_the_vacant_site_in_the_perfect_film": "GaZn2", "atoms_within_4_Å_of_the_defect_or_described_below,_by_their_numbers_in_this_cell,_xyz_in_Å": "the vacant site: 0.00 0.00 0.00; Ga 2: -0.78 -0.14 1.30; Zn 47: -1.27 0.46 -1.14; Zn 52: 1.50 1.46 0.41; O 150: -0.05 1.60 1.89; O 83: 2.46 0.68 -1.23; Ga 33: 1.20 0.33 -2.56; O 104: -0.30 1.33 -2.55; O 121: 0.97 -1.53 -2.27; O 131: -2.38 -1.17 1.33; O 117: -0.21 -0.72 3.02; O 97: -0.31 -3.16 -0.22; Ga 15: 1.33 -2.81 -1.02; O 147: 0.70 3.23 -0.05; Zn 57: -2.72 -1.89 -0.39; O 76: -2.37 -1.02 -2.18; Ga 31: -0.88 3.10 1.07; O 74: -2.99 1.44 -1.41; O 144: -2.65 2.21 1.53; O 91: 2.75 -2.60 0.15; O 146: 2.76 2.38 1.59", "nuclei": [{"nucleus": "¹⁷O of atom 131", "is": "the most changed O within 4 Å", "neighbours_(and_how_many_O_each_metal_has)": "Ga at 1.81 Å (4 O), Zn at 1.89 Å (4 O), Ga at 1.90 Å (3 O)", "from_the_defect_Å": 2.96, "in_the_perfect_film": "Ga at 1.83 Å (4 O), Ga at 1.86 Å (4 O), Zn at 1.91 Å (4 O)", "moved_from_there_Å": 0.11, "in_the_perfect_film_in_r²SCAN": {"C_Q_MHz": 5.9, "η": 0.41}, "C_Q_MHz": {"r²SCAN": 5.33, "LAK": 4.93, "HSE06": 5.52}, "η": {"r²SCAN": 0.52, "LAK": 0.51, "HSE06": 0.52}}, {"nucleus": "⁷¹Ga of atom 2", "is": "a metal with a share of the trapped electrons", "neighbours": "O at 1.89, 1.90 and 1.97 Å; nearest metal Zn at 2.56 Å", "from_the_defect_Å": 1.52, "in_the_perfect_film": "O at 1.83, 1.84, 1.86 and 1.89 Å; nearest metal Zn at 2.87 Å", "moved_from_there_Å": 0.36, "s_electrons_gained_in_r²SCAN": 0.09, "in_the_perfect_film_in_r²SCAN": {"C_Q_MHz": 31.3, "η": 0.3}, "C_Q_MHz": {"r²SCAN": 37.6, "LAK": 38.2, "HSE06": 38.9}, "η": {"r²SCAN": 0.38, "LAK": 0.42, "HSE06": 0.41}}, {"nucleus": "⁶⁷Zn of atom 47", "is": "a metal with a share of the trapped electrons", "neighbours": "O at 1.93, 2.00 and 2.12 Å; nearest metal Ga at 2.56 Å", "from_the_defect_Å": 1.77, "in_the_perfect_film": "O at 1.91, 1.94, 1.94 and 2.04 Å; nearest metal Ga at 2.84 Å", "moved_from_there_Å": 0.22, "s_electrons_gained_in_r²SCAN": 0.06, "in_the_perfect_film_in_r²SCAN": {"C_Q_MHz": 20.5, "η": 0.43}, "C_Q_MHz": {"r²SCAN": 20.3, "LAK": 21.0, "HSE06": 21.3}, "η": {"r²SCAN": 0.6, "LAK": 0.64, "HSE06": 0.64}}], "other_atoms_within_4_Å": {"columns": "the atom (and its neighbours), its distance from the defect in Å, C_Q in MHz in the perfect film in r²SCAN, the same here in r²SCAN, LAK and HSE06, and η here in r²SCAN", "rows": ["Zn 52 (4 O, was 5 O) 2.14 -20.6 11.7 12.1 11.9 0.39", "O 150 (Ga2Zn2) 2.48 3.56 1.80 1.67 1.86 0.58", "O 83 (GaZn3) 2.84 3.03 3.38 3.23 3.46 0.40", "Ga 33 (4 O) 2.84 21.8 23.1 23.1 23.9 0.49", "O 104 (GaZn2) 2.90 -5.12 5.20 4.83 5.39 0.91", "O 121 (Ga2Zn) 2.91 4.22 4.32 4.04 4.51 0.90", "O 117 (Ga2Zn) 3.11 4.50 4.97 4.69 5.11 0.72", "O 97 (Ga2Zn) 3.19 -3.49 -3.54 -3.39 -3.67 0.80", "Ga 15 (4 O) 3.28 13.2 -11.6 -11.6 -11.9 0.92", "O 147 (GaZn3) 3.30 -2.56 -1.93 1.85 -2.01 0.94", "Zn 57 (4 O) 3.33 21.1 21.1 21.5 21.7 0.69", "O 76 (Ga2Zn2) 3.38 -4.09 -4.17 -3.99 -4.34 0.50", "Ga 31 (5 O) 3.40 -11.8 -11.7 -11.9 -12.1 0.67", "O 74 (Ga2Zn) 3.60 4.09 -3.79 -3.54 -4.01 0.99", "O 144 (Ga2Zn) 3.77 4.47 4.62 4.38 4.75 0.36", "O 91 (Ga3) 3.79 -4.01 -3.95 -3.76 -4.09 0.92", "O 146 (GaZn3) 3.98 2.64 2.29 2.12 2.40 0.60"]}, "run_times": ["r²SCAN ground state, with core levels and field gradients, in VASP, 2 runs (161 to 162 atoms): 645 to 682 s each on 16 vCPUs (AMD EPYC).", "LAK ground state, with core levels and field gradients, in VASP (161 atoms): 657 s on 16 vCPUs (AMD EPYC).", "HSE06 ground state, with core levels and field gradients, in VASP (161 atoms): 4,824 s on 16 vCPUs (Intel Xeon)."]}